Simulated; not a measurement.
{"title": "H₂ breaking the Si–Si back bond of (*Si)₂(*SiH)SiH, on Si(100)-(2×1), with one H on each dimer atom", "sort": "cleavage of a back bond", "process": "chemical etching, by neutral molecules or atoms in a vacuum, with no ions, light or solvent", "equation": "(*Si)₂(*SiH)SiH + H₂(g) → (*Si)(*SiH)SiH₂ + *SiH", "notation": "A star marks an atom that is bound to the rest of the solid, a dot a dangling bond, and (g) one molecule or atom in the gas.", "surface": "Si(100)-(2×1), with one H on each dimer atom.", "molecules": ["H₂, hydrogen"], "series": [{"series": "A molecule breaks one of a surface atom's bonds (the proton's relay: none; the surface: Si(100)-(2×1), with one H on each dimer atom; the site: 1; the bond: to *Si (a back bond); the atom's end groups: H; the atom's bonds to the solid: 3)", "what_changes": "the etchant", "here": "H₂"}, {"series": "A molecule breaks one of a surface atom's bonds (the etchant: H₂; the proton's relay: none; the surface: Si(100)-(2×1), with one H on each dimer atom; the site: 1; the atom's end groups: H; the atom's bonds to the solid: 3; the kind of bond: one to the solid)", "what_changes": "the bond", "here": "to *Si (a back bond)"}, {"series": "A molecule breaks one of a surface atom's bonds (the etchant: H₂; the proton's relay: none; the atom's end groups: H; the atom's bonds to the solid: 3; the kind of bond: one to the solid)", "what_changes": "the surface and its site, and where an atom has unlike bonds the one that breaks", "here": "Si(100)-(2×1), with one H on each dimer atom; site 1; (*Si)₂(*SiH)SiH; bond to *Si (a back bond)"}], "method": {"slab": "The slab was cut from the bulk crystal, with 7 atomic layers and an H-capped back. The lowest 2 layers and their H are held. For this record DFT relaxed all but the 32 held atoms of the slab's 80 (Si₅₆H₂₄), in a periodic cell of 10.87 by 10.87 Å at 90° (1.18 nm²) that is 27.5 Å high.", "dft": "Plane-wave PAW DFT, with a cutoff of 510 eV (around which the plane waves fade out), a 2×2 mesh of k-points shifted from Γ by 0.5 and 0.5 of a step, Gaussian smearing of 0.01 eV and a dipole correction. Each gas is one molecule in a box, at the same cutoff. Structures were converged on r²SCAN+rVV10's own forces, to 0.03 eV/Å unless a doubt says otherwise, by our optimiser, in which a learned potential only chooses the next point. Each energy is then a single point with a search for lower electronic states, magnetic ones included. The values in HSE06-D3(BJ), rev-vdW-DF2, RPBE and ωB97M-V are such single points on r²SCAN+rVV10's structures, and not those methods' own minima or saddles. RPBE has no dispersion term, so can put a state that dispersion binds, as it does a large adsorbed molecule, far too high.", "search": "Paths were searched with the potential PET-MAD (PET-MAD-S 1.6, learned from r²SCAN without spin), with D3(BJ) added. From 2 choices of reacting atoms it relaxed 127 poses with the bonds half made, tried to climb from 11 of them to saddles, and drove the bonds from 10 other starts, and found 20 paths, repeats included. 5 of the lowest paths were then tried in DFT. The record gives one that runs downhill from the gas if there is one, and otherwise the lowest, preferring those without side reactions. Each saddle has a negative curvature in DFT, and was followed down on both sides. A lower path, or another reaction altogether, may exist. Any barrier between the gas and the path's start wasn't searched for in DFT. Beside those counts, a second search from 24 new starts, with another learned potential, offered DFT two further paths. The lowest product was also sought by a second search, from new starts.", "clusters": "A value “on a cluster” is the slab's in ωB97M-V, plus the named method's less ωB97M-V's on H18Si9, which is cut from each structure around the reacting atoms, with H on its 12 cut bonds. A gas is its own cluster. Those runs are the DFT code's, all-electron and scalar-relativistic, with the functionals in x2c-TZVPPall with added diffuse functions, and with no counterpoise correction. CCSD(T) is on restricted Hartree–Fock orbitals, with a frozen core and frozen natural orbitals, in x2c-TZVPPall, and MP2 adds the step to x2c-QZVPPall with diffuse functions, without extrapolating. Whatever the cluster leaves out, such as most of a molecule's binding by dispersion, stays the hybrid's. As a test of the cut, the change from r²SCAN+rVV10 to ωB97M-V in the barrier differs by 0.11 eV between cluster and slab, or 4% of that value.", "zero_point_terms": "They are harmonic, from the vibrations of 12 atoms at and around the reacting bonds, with all the others held.", "warnings": "The optimiser's points go through the program's interface for dynamics, which can warn of a trajectory's energy whenever the search jumps to an unrelated structure. A real change of electronic state at a given structure shows against its single point, and is then listed as a doubt."}, "known_errors": ["Where 17 saddles from the same search were set against experiments, mostly for small molecules on silicon and metals, r²SCAN+rVV10's energy from the gas was off by 0.38 eV on average (70% of their mean size), and too low in 16. Against seven measured activation energies of eliminations from silanes, halodisilanes and germanes in the gas, r²SCAN+rVV10 with zero-point terms was off by 0.18 eV on average (8%), and missed our mark on the changes between like reactions (0.28 eV off, or about 100% of their mean size). On those molecules ωB97M-V (7%) and CCSD(T) (5%) met our marks. The highest step of one atom's removal didn't predict the measured activation energies of eight whole etches of Si and SiO₂, and missed our mark. Three of those, all by halogens or their atoms, had a stage for which no path to a stable product was found, and the other five were off by 0.8 eV on average (about 80%).", "In a random 44 steps with a whole barrier, a harder search from another seed moved that by a mean 0.04 eV (3%), and lowered no highest saddle by over 0.05 eV, but in two it found only a barrier 0.3 or 0.5 eV (5 or 48%) higher. Of eight with a partial or stray path, it lowered one by 1.05 eV (75% of those barriers' mean). Of 11 with no barrier, it gave a saddle in one. ", "Energies are electronic ones, extrapolated to no smearing, with no zero-point, thermal or entropy terms and no spin–orbit coupling. They hold for this slab and coverage, and the slab's size wasn't varied for this case."], "doubts": ["This is the flat monohydride, whereas a wafer that was last cleaned in HF is rougher and richer in H."], "reacting_bonds": {"mechanism_searched": "The reacting Si atom gains H, and the Si atom from which it parts gains H.", "site_and_mechanism": "directly", "bonds_to_form": ["Si49–H81", "Si48–H82"], "bonds_to_break": ["H81–H82", "Si49–Si48"]}, "outcome": "One saddle was found on the path.", "values": [{"quantity": "barrier", "definition": "The energy of the saddle less that of the path's start.", "eV": {"r²SCAN+rVV10": 2.55, "CCSD(T) on a cluster": 2.95, "HSE06-D3(BJ)": 2.63, "rev-vdW-DF2": 2.5, "RPBE": 2.58, "ωB97M-V": 2.88}, "agreement": "The slab's 4 methods with dispersion span 0.38 eV, or 15% of r²SCAN+rVV10's value.", "zero_point_term_to_add_eV": {"r²SCAN+rVV10": -0.01}}, {"quantity": "saddle's energy from the gas", "definition": "The energy of the saddle less that of the reactants apart. It's negative where the saddle lies below the gas's level.", "eV": {"r²SCAN+rVV10": 2.51, "CCSD(T) on a cluster": 2.88, "HSE06-D3(BJ)": 2.55, "rev-vdW-DF2": 2.45, "RPBE": 2.66, "ωB97M-V": 2.8}, "agreement": "The slab's 4 methods with dispersion agree on the sign, and span 0.35 eV, or 14% of r²SCAN+rVV10's value. RPBE, without dispersion, has the same sign as r²SCAN+rVV10.", "zero_point_term_to_add_eV": {"r²SCAN+rVV10": 0.04}}, {"quantity": "reverse barrier", "definition": "The energy of the saddle less that of the path's end.", "eV": {"r²SCAN+rVV10": 1.94, "CCSD(T) on a cluster": 2.34, "HSE06-D3(BJ)": 1.99, "rev-vdW-DF2": 1.86, "RPBE": 1.85, "ωB97M-V": 2.36}, "agreement": "The slab's 4 methods with dispersion span 0.50 eV, or 26% of r²SCAN+rVV10's value.", "zero_point_term_to_add_eV": {"r²SCAN+rVV10": -0.11}}, {"quantity": "largest rise", "definition": "Each method's own largest rise from one state to a later one, between the reactants and the products, among the states that it calculated. In r²SCAN+rVV10 it's from the path's start to the saddle.", "eV": {"r²SCAN+rVV10": 2.55, "CCSD(T) on a cluster": 2.95, "HSE06-D3(BJ)": 2.63, "rev-vdW-DF2": 2.5, "RPBE": 2.66, "ωB97M-V": 2.88}, "agreement": "The slab's 4 methods with dispersion span 0.38 eV, or 15% of r²SCAN+rVV10's value.", "zero_point_term_to_add_eV": {"r²SCAN+rVV10": -0.01}}, {"quantity": "adsorption energy", "definition": "The energy of the path's start less that of the reactants apart. It's negative where the gas binds, before it reacts. Only places near the reacting sites were searched.", "eV": {"r²SCAN+rVV10": -0.04, "CCSD(T) on a cluster": -0.07, "HSE06-D3(BJ)": -0.08, "rev-vdW-DF2": -0.05, "RPBE": 0.07, "ωB97M-V": -0.08}, "agreement": "The slab's 4 methods with dispersion agree on the sign, and span 0.04 eV. RPBE, without dispersion, has the opposite sign to r²SCAN+rVV10.", "zero_point_term_to_add_eV": {"r²SCAN+rVV10": 0.04}}, {"quantity": "reaction energy", "definition": "The energy of the path's end less that of the reactants apart. It's negative where the step releases energy. The product is the minimum in which this path ends, and may not be the lowest.", "eV": {"r²SCAN+rVV10": 0.57, "CCSD(T) on a cluster": 0.54, "HSE06-D3(BJ)": 0.55, "rev-vdW-DF2": 0.59, "RPBE": 0.8, "ωB97M-V": 0.45}, "agreement": "The slab's 4 methods with dispersion agree on the sign, and span 0.14 eV, or 25% of r²SCAN+rVV10's value. RPBE, without dispersion, has the same sign as r²SCAN+rVV10.", "zero_point_term_to_add_eV": {"r²SCAN+rVV10": 0.14}}], "rate_constants": {"about": "log₁₀ of rates in s⁻¹ over one saddle at one site, by harmonic transition-state theory. Each takes its method's energies, and r²SCAN+rVV10's quantum vibrations of the atoms that the zero-point terms cover, with those under 50 cm⁻¹ raised to that. The spread is that of the methods with dispersion. It isn't the whole error, since tunnelling, other paths, anharmonic motion and the other atoms' entropy are left out. None is given where a barrier is too low for the theory, or from a molecule that the method binds by under 3kT. They haven't been checked against measurements, and aren't rates of growth or etching.", "tables": [{"of": "From the gas over the saddle. It's for a free site and an ideal gas at 1 Torr, and holds while adsorbed molecules mostly desorb again. None is given where they would mostly fill the site.", "rates": [{"celsius": 25, "log10_per_second": {"r²SCAN+rVV10": -38.2, "CCSD(T) on a cluster": -44.5, "HSE06-D3(BJ)": -38.8, "rev-vdW-DF2": -37.2, "RPBE": -40.7, "ωB97M-V": -43.2}, "spread_in_decades": 7.3}, {"celsius": 250, "log10_per_second": {"r²SCAN+rVV10": -20.1, "CCSD(T) on a cluster": -23.7, "HSE06-D3(BJ)": -20.4, "rev-vdW-DF2": -19.5, "RPBE": -21.5, "ωB97M-V": -22.9}, "spread_in_decades": 4.2}, {"celsius": 600, "log10_per_second": {"r²SCAN+rVV10": -10.4, "CCSD(T) on a cluster": -12.6, "HSE06-D3(BJ)": -10.6, "rev-vdW-DF2": -10.1, "RPBE": -11.3, "ωB97M-V": -12.1}, "spread_in_decades": 2.5}]}, {"of": "Backwards from the path's end over the saddle.", "rates": [{"celsius": 25, "log10_per_second": {"r²SCAN+rVV10": -18.3, "CCSD(T) on a cluster": -25.1, "HSE06-D3(BJ)": -19.2, "rev-vdW-DF2": -16.9, "RPBE": -16.9, "ωB97M-V": -25.4}, "spread_in_decades": 8.5}, {"celsius": 250, "log10_per_second": {"r²SCAN+rVV10": -4.9, "CCSD(T) on a cluster": -8.7, "HSE06-D3(BJ)": -5.4, "rev-vdW-DF2": -4.1, "RPBE": -4.0, "ωB97M-V": -8.9}, "spread_in_decades": 4.8}, {"celsius": 600, "log10_per_second": {"r²SCAN+rVV10": 2.3, "CCSD(T) on a cluster": 0.0, "HSE06-D3(BJ)": 2.0, "rev-vdW-DF2": 2.8, "RPBE": 2.8, "ωB97M-V": -0.1}, "spread_in_decades": 2.9}]}]}, "notes": ["A separate search over sites and conformers found no product of this equation alone that lies more than 0.05 eV below this path's."], "states": {"about": "All of these are r²SCAN+rVV10's, unless a key names another method. An atom's number is its place in the cell, and a bonded neighbour is any atom within about 1.3 times the sum of the covalent radii, which at a saddle can be a mere contact. Energies count from the surface before the step, with any arriving gas far away. An imaginary wavenumber is from DFT's curvature along a direction that the optimiser's model gave, so its size is a lower limit. Stiff vibrations are the harmonic ones above 1300 cm⁻¹, of the atoms around the reacting bonds alone. Bader's charges are left out where their basins were doubtful, and on a slab with covalent bonds between like atoms, where their signs can mislead. Löwdin's are on another scale, and are too positive by the electrons that their orbitals miss, as their mean shows. A slab's gap and edges are those of the whole thin slab at its k-points, surface states and underside included, so they aren't the material's own. Those points omit Γ, so they can overstate even the slab's gap, and serve only to compare states. Where a molecule has no bound empty level, its LUMO is a state of its box. The dipole is the whole cell's, and is positive where its positive end is on top.", "in_order": [{"state": "the surface before the step", "is": "a minimum", "lengths_Å": {"Si49–Si48": 2.36}, "stiff_vibrations_per_cm": [2154, 2157, 2162], "bonded_neighbours_Å": {"Si48": "Si36 2.35, Si56 2.36, Si49 2.36, Si33 2.38", "Si49": "H73 1.49, Si41 2.36, Si48 2.36, Si52 2.41"}, "loewdin_charges_e": {"Si48": 0.02, "Si49": 0.15, "mean of all atoms": 0.04}, "gap_eV": {"r²SCAN+rVV10": 1.69, "HSE06-D3(BJ)": 2.12}, "band_edges_from_the_vacuum_eV": {"r²SCAN+rVV10": {"highest_filled": -5.24, "lowest_empty": -3.56}, "HSE06-D3(BJ)": {"highest_filled": -5.49, "lowest_empty": -3.37}}, "dipole_e_Å": 0.04}, {"state": "the arriving gas", "is": "a molecule of H₂", "lengths_Å": {"H81–H82": 0.74}, "stiff_vibrations_per_cm": [4432], "bonded_neighbours_Å": {"H81": "H82 0.74", "H82": "H81 0.74"}, "loewdin_charges_e": {"H81": 0.04, "H82": 0.04, "mean of all atoms": 0.04}, "homo_lumo_gap_eV": {"r²SCAN+rVV10": 10.91, "HSE06-D3(BJ)": 11.49}}, {"state": "the path's start", "is": "a minimum", "energy_eV": -0.04, "lengths_Å": {"Si49–H81": 3.45, "Si48–H82": 3.9, "H81–H82": 0.74, "Si49–Si48": 2.36}, "stiff_vibrations_per_cm": [2154, 2161, 2165, 4397], "bonded_neighbours_Å": {"Si48": "Si36 2.35, Si49 2.36, Si56 2.36, Si33 2.38", "Si49": "H73 1.49, Si41 2.36, Si48 2.36, Si52 2.41", "H81": "H82 0.74", "H82": "H81 0.74"}, "loewdin_charges_e": {"Si48": 0.01, "Si49": 0.15, "H81": 0.03, "H82": 0.03, "mean of all atoms": 0.04}, "gap_eV": {"r²SCAN+rVV10": 1.69, "HSE06-D3(BJ)": 2.12}, "dipole_e_Å": 0.04}, {"state": "the saddle", "is": "a saddle", "energy_eV": 2.51, "lengths_Å": {"Si49–H81": 1.75, "Si48–H82": 1.67, "H81–H82": 1.26, "Si49–Si48": 2.71}, "angles_deg": {"H82–H81–Si49": 176, "Si48–Si49–H81": 35, "H81–H82–Si48": 66, "Si49–Si48–H82": 83}, "imaginary_wavenumber_per_cm": 1142, "stiff_vibrations_per_cm": [1387, 1667, 2123, 2157, 2160], "bonded_neighbours_Å": {"Si48": "H81 1.63, H82 1.67, Si56 2.36, Si33 2.38, Si36 2.52, Si49 2.71", "Si49": "H73 1.50, H81 1.75, Si41 2.34, Si52 2.38, Si48 2.71", "H81": "Si48 1.63, Si49 1.75", "H82": "Si48 1.67"}, "loewdin_charges_e": {"Si48": 0.28, "Si49": 0.16, "H81": 0.09, "H82": -0.13, "mean of all atoms": 0.04}, "gap_eV": {"r²SCAN+rVV10": 1.33, "HSE06-D3(BJ)": 1.7}, "dipole_e_Å": 0.08}, {"state": "the path's end", "is": "a minimum", "energy_eV": 0.57, "lengths_Å": {"Si49–H81": 1.49, "Si48–H82": 1.48, "H81–H82": 2.13, "Si49–Si48": 3.63}, "stiff_vibrations_per_cm": [2127, 2147, 2163, 2191, 2221], "bonded_neighbours_Å": {"Si48": "H82 1.48, Si36 2.34, Si33 2.34, Si56 2.34", "Si49": "H81 1.49, H73 1.50, Si52 2.38, Si41 2.40", "H81": "Si49 1.49", "H82": "Si48 1.48"}, "loewdin_charges_e": {"Si48": 0.14, "Si49": 0.28, "H81": -0.05, "H82": -0.08, "mean of all atoms": 0.04}, "gap_eV": {"r²SCAN+rVV10": 1.78, "HSE06-D3(BJ)": 2.22}, "dipole_e_Å": 0.01}]}, "structures": {"about": "Positions in Å of the reacting groups and the atoms that hold them, with the vacuum along +z. The minima and saddles are r²SCAN+rVV10's. The slab is periodic in its plane, so two bonded atoms may be printed a cell apart.", "the path's start": "Si33 0.00 5.44 12.49; Si36 2.72 2.72 12.23; Si41 4.15 6.72 13.72; Si48 1.44 4.00 13.73; Si49 3.23 4.93 14.94; Si52 4.93 3.22 14.94; Si56 0.51 2.20 14.95; H73 2.87 5.30 16.34; H81 0.32 5.27 16.76; H82 -0.33 5.61 16.81", "the saddle": "Si33 -0.03 5.46 12.44; Si36 2.67 2.81 12.32; Si41 4.18 6.72 13.69; Si48 1.18 4.04 13.93; Si49 3.44 4.98 15.08; Si52 4.98 3.16 14.94; Si56 0.49 2.08 15.04; H73 3.33 5.43 16.50; H81 1.70 4.98 15.16; H82 0.44 4.92 15.15", "the path's end": "Si33 -0.08 5.44 12.39; Si36 2.73 2.75 12.24; Si41 4.23 6.70 13.86; Si48 1.29 3.97 13.60; Si49 4.03 5.13 15.67; Si52 5.12 3.12 15.02; Si56 0.48 2.22 14.94; H73 5.03 5.64 16.67; H81 2.76 5.02 16.44; H82 2.10 4.91 14.42"}, "run_times": ["search for the step's paths with the learned potential PET-MAD and D3(BJ) (82 atoms): 1,310 s on 16 vCPUs (AMD EPYC).", "starts for a second search with the learned potential PET-MAD and D3(BJ) (82 atoms): 298 s on 8 vCPUs (AMD EPYC).", "searches for saddles and their ends with a learned potential, and not DFT (82 atoms): 13 s on one shared H100.", "single points on a second search's paths with the learned potential PET-MAD and D3(BJ) (82 atoms): 34 s on 4 vCPUs (Intel Xeon).", "r²SCAN+rVV10 relaxation, with the learned potential PET-MAD choosing the steps, 6 runs (80 to 82 atoms): 22 to 116 s each on 16 vCPUs (AMD EPYC, Intel Xeon).", "r²SCAN+rVV10 single point, with a search for lower electronic states, 9 runs (80 to 82 atoms): 44 to 103 s each on 16 vCPUs (AMD EPYC, Intel Xeon).", "r²SCAN+rVV10 relaxation of a molecule in the DFT code, with the learned potential PET-MAD choosing the steps (2 atoms): 10 s on 8 vCPUs (AMD EPYC).", "r²SCAN+rVV10 single point of a molecule in the DFT code, with a search for lower electronic states (2 atoms): 17 s on 8 vCPUs (AMD EPYC).", "r²SCAN+rVV10 search for saddles and their ends in the DFT code, with the learned potential PET-MAD choosing the steps (82 atoms): 1,081 s on 16 vCPUs (AMD EPYC).", "search for the lowest product with the learned potential PET-MAD and D3(BJ) (82 atoms): 215 s on 16 vCPUs (AMD EPYC).", "first guesses at the step's saddles with the learned potential PET-MAD and D3(BJ) (82 atoms): 186 s on 16 vCPUs (AMD EPYC).", "relaxations with a learned potential, and not DFT (82 atoms): 14 s on one shared H100.", "checks of the proposed structures with the learned potential PET-MAD and D3(BJ) (82 atoms): 14 s on 8 vCPUs (AMD EPYC).", "rev-vdW-DF2 single point of a molecule in the DFT code, with a search for lower electronic states (2 atoms): 13 s on 8 vCPUs (AMD EPYC).", "RPBE single point of a molecule in the DFT code, with a search for lower electronic states (2 atoms): 7 s on 8 vCPUs (AMD EPYC).", "HSE06-D3(BJ) single point of a molecule in the DFT code, with a search for lower electronic states (2 atoms): 13 s on 8 vCPUs (AMD EPYC).", "ωB97M-V single point of a molecule in the DFT code, with a search for lower electronic states (2 atoms): 34 s on 8 vCPUs (AMD EPYC).", "rev-vdW-DF2 single point, with a search for lower electronic states (80 atoms): 30 s on 16 vCPUs (AMD EPYC).", "RPBE single point, with a search for lower electronic states (80 atoms): 33 s on 16 vCPUs (AMD EPYC).", "HSE06-D3(BJ) single point, with a search for lower electronic states (80 atoms): 14 s on one H200.", "ωB97M-V single point, with a search for lower electronic states (80 atoms): 29 s on one H200.", "rev-vdW-DF2 single points on 3 structures in the DFT code, with a search for lower electronic states (82 atoms): 92 s on 16 vCPUs (AMD EPYC).", "RPBE single points on 3 structures in the DFT code, with a search for lower electronic states (82 atoms): 83 s on 16 vCPUs (AMD EPYC).", "HSE06-D3(BJ) single points on 3 structures in the DFT code, with a search for lower electronic states (82 atoms): 37 s on one H200.", "ωB97M-V single points on 3 structures in the DFT code, with a search for lower electronic states (82 atoms): 92 s on one H200.", "r²SCAN+rVV10 force constants by finite differences in the DFT code, 4 runs (80 to 82 atoms): 358 to 523 s each on 16 vCPUs (AMD EPYC).", "r²SCAN+rVV10 force constants by finite differences in the DFT code (2 atoms): 27 s on 8 vCPUs (AMD EPYC).", "single points of a molecule or a capped cluster in HSE06-D3(BJ), ωB97M-V, r²SCAN+rVV10, in a triple-zeta basis, in the DFT code, 5 runs (2 to 27 atoms): 4 to 47 s each on 8 vCPUs (AMD EPYC).", "CCSD(T) of a molecule or a capped cluster in a triple-zeta basis, with MP2 in a quadruple-zeta one, in the DFT code, 4 runs (25 to 27 atoms): 73 to 188 s each on 32 vCPUs (AMD EPYC).", "CCSD(T) of a molecule or a capped cluster in a triple-zeta basis, with MP2 in a quadruple-zeta one, in the DFT code (2 atoms): 4 s on 8 vCPUs (AMD EPYC)."]}